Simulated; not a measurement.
{"formula": "YAs", "space_group": "Fm-3m", "property": "Seebeck coefficient against doping and temperature", "of": {"carriers": "electrons"}, "method": {"name": "Boltzmann equation at a constant relaxation time, on r²SCAN's bands with spin–orbit coupling", "program": "The DFT code and BoltzTraP2 26.3.1", "known_error": "In our tests on six undoped semimetals at 300 K, it had the wrong sign in four, and missed the measured coefficients by 9 to 177 μV/K. In later tests with the DFT code on ScAs and WSi₂, whose bands overlap by over 1 eV, it had the right signs, and missed their small coefficients by up to 7 μV/K. Our only test on a doped crystal whose bands overlap by over 0.1 eV in r²SCAN was Cu₃SbSe₄, which is really a semiconductor, and there it missed measured coefficients by up to 340 μV/K."}, "notes": ["BoltzTraP2 interpolated the bands from 489 k-points that symmetry leaves distinct, and misses further points near the edges by about 1 meV.", "Each mass is that of one parabolic band with as many electrons and the same conductivity or Seebeck coefficient. Those are of the electrons alone, and count the undoped crystal's own among them.", "While one sign of carrier conducts, the coefficient depends on how the relaxation time changes with energy, and not on its length. The second set of values has scattering in proportion to the density of states, which in doped crystals missed measurements by more, nearly always falling short, and sometimes had the wrong sign. Among undoped semimetals it had the measured sign in CoSi, NbP, NbAs, TaAs and ScAs, but on r²SCAN's bands not in Fe₂VAl.", "Doping only moves the Fermi level in the static crystal's bands, which is crude at 10²¹ per cm³. Phonon drag and polarons are left out, and whether the crystal can be so doped or so heated isn't calculated."], "caution": "Some of these results are doubtful; see the notes after them.", "values": {"net_doping_per_cm3": [1e+18, 1e+19, 1e+20, 1e+21], "seebeck_coefficient_microvolt_per_K": {"300 K": [-10, -10, -12, -15], "600 K": [-18, -18, -21, -30], "900 K": [-23, -23, -28, -43]}, "seebeck_coefficient_with_scattering_by_density_of_states_microvolt_per_K": {"300 K": [-8, -9, -10, -7], "600 K": [-14, -14, -15, -14], "900 K": [-16, -17, -19, -20]}, "conductivity_over_relaxation_time_1e18_per_ohm_m_s": {"300 K": [60, 60, 63, 110], "600 K": [62, 62, 65, 110], "900 K": [65, 65, 68, 110]}, "undoped_seebeck_coefficient_microvolt_per_K": {"300 K": -10, "600 K": -18, "900 K": -23}, "undoped_seebeck_coefficient_with_scattering_by_density_of_states_microvolt_per_K": {"300 K": -8, "600 K": -14, "900 K": -16}, "undoped_conductivity_over_relaxation_time_1e18_per_ohm_m_s": {"300 K": 60, "600 K": 62, "900 K": 65}, "undoped_carriers_of_each_sign_per_cm3": {"300 K": 2.5e+20, "600 K": 2.7e+20, "900 K": 3e+20}, "fermi_level_above_the_conduction_band_bottom_eV": {"300 K": [0.26, 0.27, 0.3, 0.57], "600 K": [0.26, 0.27, 0.3, 0.56], "900 K": [0.26, 0.27, 0.29, 0.56]}, "conductivity_mass_in_electron_masses": {"300 K": [0.2, 0.2, 0.21, 0.28], "600 K": [0.21, 0.21, 0.22, 0.28], "900 K": [0.22, 0.22, 0.23, 0.29]}, "seebeck_mass_in_electron_masses": {"300 K": [0.51, 0.52, 0.53, 0.62], "600 K": [0.53, 0.53, 0.54, 0.63], "900 K": [0.55, 0.55, 0.56, 0.64]}, "highest_power_factor_over_relaxation_time_1e10_W_per_m_K2_s": {"300 K": 2.4, "600 K": 9.5, "900 K": 20}, "doping_at_that_power_factor_per_cm3": {"300 K": 1e+21, "600 K": 1e+21, "900 K": 1e+21}, "seebeck_coefficient_at_that_power_factor_microvolt_per_K": {"300 K": -15, "600 K": -30, "900 K": -43}, "overlap_of_these_bands_eV": 0.68}, "structure": {"cell": {"a": 5.825}, "sites": [["Y", "4a", 0, 0, 0], ["As", "4b", 0.5, 0.5, 0.5]], "relaxed_in": "r²SCAN", "starting_structure": "a measured one from the Crystallography Open Database"}, "ground_state": {"method": "r²SCAN", "program": "dft", "energy_above_hull_meV_per_atom": 0, "magnetic_order": "none"}, "notes_on_the_results": {"notes": ["The undoped crystal's own electrons and holes change the coefficient by 10 μV/K or more up to 10²⁰ per cm³ at 300 K, up to 10²⁰ at 600 K and up to 10²¹ at 900 K, and the second set's often at heavier doping and lower temperature too. Those values hang on the overlap, and on giving electrons and holes the same relaxation time. r²SCAN can close a real gap. HSE06 gives these bands no gap.", "The bands have an overlap of 0.68 eV, against an overlap of 0.56 eV without spin–orbit coupling. A narrow gap or an overlap can change much with the method, and these results with it.", "Within 0.3 eV of their bottom, the conduction bands have minima at X (3 valleys). Valleys with a barrier of under 15 meV between them count as one.", "If the real crystal has a gap, even HSE06 may leave it too narrow or closed, since the structure was relaxed without one, which can move the bonds that set it.", "The undoped values hang on the overlap, and the coefficient above all on the assumption that electrons and holes have the same relaxation time.", "The highest power factor is sought among the dopings of 10¹⁷ to 10²¹ per cm³ that give the coefficient the carriers' own sign, and leave the Fermi level within 0.5 eV of the overlap. At 300, 600 and 900 K it is still rising at one of those limits. At 300, 600 and 900 K its coefficient is under 100 μV/K in size, so the carriers' own conduction of heat would leave a poor thermoelectric."]}, "run_times": {"this_property": ["r²SCAN+SOC single point with band energies, 4 runs (2 atoms, 1,024 k-points): from 5 s (bands at 35 k-points) to 14 s (bands at 241 k-points) on 4 vCPUs (AMD EPYC), summing to 37 s.", "BoltzTraP2, band interpolation and Boltzmann transport (2 atoms, 5 bands, 489 irreducible k-points): 33 s on 4 vCPUs (AMD EPYC).", "BoltzTraP2, band interpolation and search for valleys (2 atoms, 5 bands, 489 irreducible k-points): 39 s on 4 vCPUs (AMD EPYC).", "Together these used 7.3 vCPU-minutes."]}}